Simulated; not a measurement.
{"formula": "Nd2CuO4", "space_group": "Cmce", "property": "magnetic ordering temperature, exchange couplings and magnons", "method": {"name": "r²SCAN linear response, with a classical Monte Carlo", "program": "Our DFT code and UppASD 6.0.2", "known_error": "On insulators it came within a fifth of the measured ordering temperature for 10 of 16 in our first test, but within a quarter for only 3 of 11 in a second, where it gave 0.5 to 5 times the measured one."}, "notes": ["These values belong to the calculated collinear order, which may well not be the real one, and another order would have others.", "The spins are turned slightly, with all the electrons free to relax, and the energy is mapped on E = −Σ J e·e over pairs of unit vectors, so a positive J favours parallel spins.", "The response is on a k-mesh of 162 points, with 152 empty bands and a smearing of 0.05 eV.", "The response leaves out the U with which the crystal was relaxed.", "The Curie–Weiss temperature is much rougher than an ordering temperature, and can have the wrong sign where couplings compete.", "A coupling's neighbours are the number of such pairs that an atom of its first site has, on average.", "With the same couplings, quantum spins S would have mean-field and Curie–Weiss temperatures (S + 1)/S times as large as these classical ones.", "On Cu, r²SCAN's magnons are probably too high, as Sr₂CuO₂Cl₂'s are by over half.", "The remaining notes are on the crystal's structure and ground state.", "A real form can lie above another if it is made at high pressure or temperature. DFT can also misrank two forms, as r²SCAN puts rutile above anatase, and hcp Co above bcc.", "Nd is calculated as trivalent, with its 4f electrons held in the core, so their moment and levels are left out. Its PAW file is pslibrary's, regenerated with an added f projector that was set by agreement with VASP.", "In our tests on ten oxides and oxychlorides of divalent Cu, the gap in r²SCAN with a U missed measured ones by 0.4 eV on average, and was from 1.0 too narrow to 0.4 too wide.", "r²SCAN+U can choose the wrong magnetic order, or give one to a crystal that really has none."], "caution": "Some of these results are doubtful; see the notes after them.", "values": {"neel_temperature_without_4f_moments_K": 242, "mean_field_temperature_without_4f_moments_K": 449, "curie_weiss_temperature_without_4f_moments_K": -207, "model_keeps_the_order": true, "magnon_bandwidth_meV": 460, "fastest_magnon_speed_km_per_s": 160, "mean_spins_with_what_they_induce_μB": {"Cu": 0.65}, "chief_couplings": [{"pair": "Cu–Cu", "distance_Å": 3.8, "neighbours": 4, "spins": "opposed", "J_meV": -19.1}, {"pair": "Cu–Cu", "distance_Å": 5.24, "neighbours": 2, "spins": "parallel", "J_meV": 7.1}, {"pair": "Cu–Cu", "distance_Å": 5.49, "neighbours": 2, "spins": "parallel", "J_meV": 9.1}, {"pair": "Cu–Cu", "distance_Å": 8.33, "neighbours": 4, "spins": "opposed", "J_meV": -1.3}, {"pair": "Cu–Cu", "distance_Å": 8.64, "neighbours": 4, "spins": "opposed", "J_meV": -1.0}]}, "structure": {"cell": {"a": 5.244, "b": 12.771, "c": 5.489}, "sites": [["Nd", "8f", 0, 0.1385, 0.4847], ["Cu", "4a", 0, 0, 0], ["O", "8e", 0.25, 0.4849, 0.25], ["O", "8f", 0, 0.1853, 0.0653]], "relaxed_in": "r²SCAN+U (U = 3 eV on Cu)", "starting_structure": "a calculated one from the Materials Project"}, "ground_state": {"method": "r²SCAN+U", "program": "our DFT code", "energy_above_hull_meV_per_atom": 43, "magnetic_order_without_4f_moments": "antiferromagnetic"}, "notes_on_the_results": {"notes": ["In this calculation it is an insulator. The 4f spins of Nd are left out, since those electrons are held in the core. So these results are for the other spins alone. In the real crystal the 4f spins couple to those, which can change the order, its temperature and its magnons, most where the other spins' own couplings are weak.", "All of one atom's couplings add up to: Cu +116 meV. In such a sum each counts as positive where it favours this order. The model fades them out between 7 and 14 Å, and each sum is of the faded ones, though the chief couplings are given whole. In the model, parallel spins lie 85 meV per spin above this order, with the structure held.", "This order isn't quite stable in the model, but cooling it in UppASD finds nothing that is lower by a thousandth of its energy.", "In one direction its order has next to no stiffness, since its layers or chains are hardly coupled or since couplings cancel, and a lone layer or chain of such spins never quite orders. So the Monte Carlo's figure is only an estimate: the temperature at which the order spreads across the finite sample that was simulated, or across one of its layers. Whether and where the real crystal orders would depend on its anisotropy and on quantum fluctuations, which are left out.", "The magnons are from linear spin-wave theory without anisotropy. The long waves' speed in the slowest direction couldn't be settled.", "The remaining notes are on the crystal's structure and ground state.", "The crystal lies 43 meV per atom above another structure of this formula, a measured one (COD 2101454) in space group I4/mmm."]}, "run_times": {"this_property": ["Our DFT code, r²SCAN single point (14 atoms, 96 k-points, spin-polarised, light settings): 28 s on 4 vCPUs (AMD EPYC).", "Our DFT code, r²SCAN single point with exchange couplings (14 atoms, 162 k-points, spin-polarised): 3.4 min on 16 vCPUs (AMD EPYC).", "UppASD, classical Heisenberg Monte Carlo temperature scan with the model's ground state and spin waves (2 spins and 126 couplings per cell, supercells of some thousands of spins): 55 s on 16 vCPUs (AMD EPYC).", "Together these used 71 vCPU-minutes."]}}